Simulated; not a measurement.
{"formula": "YbH2P2O7", "space_group": "C2/c", "property": "plasma frequency and Fermi velocity", "method": {"name": "r²SCAN", "program": "The DFT code and BoltzTraP2 26.3.1", "known_error": "In our tests on 28 metals, its plasma frequencies missed the measured ones by 13% in the median and were mostly too high, most of all in the magnets Fe and FeSn, at 1.7 and 2.6 times the measured."}, "notes": ["BoltzTraP2 interpolated the bands from 540 irreducible k-points. The sums over the Fermi surface are at 300 K, without spin–orbit coupling. The plasma frequency is Drude's, unscreened. All electrons are taken to have one mean free path λ, which isn't calculated. Correlations that make electrons heavier are left out.", "The remaining notes are on the crystal's structure and ground state.", "r²SCAN binds trivalent Yb too weakly, by about 0.6 eV for each Yb atom beyond its usual error, and divalent YbCl₂ by 0.4, in our tests against measurement."], "caution": "Some of these results are doubtful; see the notes after them.", "structure": {"cell": {"a": 7.401, "b": 8.142, "c": 9.863, "beta": 100.98}, "sites": [["Yb", "4a", 0, 0, 0], ["H", "8f", 0.2153, 0.2915, 0.1527], ["P", "8f", 0.1634, 0.3874, 0.6908], ["O", "4e", 0, 0.5235, 0.25], ["O", "8f", 0.091, 0.2442, 0.6041], ["O", "8f", 0.1971, 0.1716, 0.1747], ["O", "8f", 0.2437, 0.0231, 0.8736]], "relaxed_in": "r²SCAN", "starting_structure": "a guess, made by putting other elements into another crystal's structure, and relaxing or resizing it with learned potentials"}, "values": {"plasma_frequency_eV": 0.49, "rms_fermi_velocity_1e5_m_per_s": 1.44, "resistivity_times_mean_free_path_1e-16_ohm_m2": 611, "lowest_plasma_frequency_eV": 0.49, "highest_plasma_frequency_eV": 0.5, "resistivity_times_mean_free_path_along_best_axis_1e-16_ohm_m2": 598, "resistivity_times_mean_free_path_along_worst_axis_1e-16_ohm_m2": 632}, "ground_state": {"method": "r²SCAN", "program": "dft", "energy_above_hull_meV_per_atom": 67, "magnetic_order": "none"}, "notes_on_the_results": {"notes": ["The plasma frequency is 0.50 eV along a, 0.49 normal to the ab plane and 0.49 along b, with a root mean square of 0.49. On their own k-mesh, these sums have 0.055 states per eV and atom at the Fermi level.", "The resistivity times λ is 598 × 10⁻¹⁶ Ω m² at 7° from a, 605 along b and 632 at 7° from the normal to the ab plane, with a harmonic mean of 611.", "r²SCAN puts ytterbium's filled 4f states too high, so the real crystal may be a semiconductor, with no Fermi surface.", "In this method it has few carriers, whose number rests on a slight overlap of the bands, so these figures are only rough.", "The remaining notes are on the crystal's structure and ground state.", "r²SCAN puts ytterbium's filled 4f states too high, which often closes a gap. In that functional the crystal's electrons nearly fill whole bands, so the real one may well be a semiconductor."]}, "run_times": {"this_property": ["r²SCAN single point with band energies, 5 runs (24 atoms, 144 k-points): from 13 s (bands at 88 k-points) to 86 s (bands at 540 k-points) on 16 vCPUs, summing to 4.0 min.", "BoltzTraP2, band interpolation and Boltzmann transport, 3 runs (24 atoms, 15 bands): from 5 s (88 irreducible k-points) to 8 s (199 irreducible k-points) on 4 vCPUs (Intel Xeon), summing to 20 s.", "Together these used 65 vCPU-minutes."]}}